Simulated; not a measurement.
{"formula": "CsHo(SeO4)2", "space_group": "P-3", "property": "electric field gradients and quadrupole couplings", "method": {"name": "r²SCAN", "program": "our DFT code", "known_error": "In our tests on 74 crystals, 83 quadrupole couplings of various elements lay typically 10% from the measured ones, and within 25% four times in five, though small ones can be far off."}, "notes": ["The gradients are for atoms at rest. Vzz is the tensor's principal value of largest size. A coupling is the size of eQVzz/h, for the isotope's tabulated quadrupole moment Q (Stone, IAEA, INDC(NDS)-0833, 2021). A site's number counts its element's sites in the structure's order.", "Any hyperfine field from the 4f moments of Ho is left out.", "The remaining notes are on the crystal's structure and ground state.", "Ho is calculated as trivalent, with its 4f electrons held in the core, so their moment and levels are left out. Its PAW file is pslibrary's, regenerated with an added f projector that was set by agreement with VASP.", "The gap in r²SCAN is usually too narrow, but the 4f levels that are left out, above all Pr's and Tb's, can really lie inside a wide gap, and make the real one narrower still."], "structure": {"cell": {"a": 5.437, "c": 8.936}, "sites": [["Cs", "1a", 0, 0, 0], ["Ho", "1b", 0, 0, 0.5], ["Se", "2d", "1/3", "2/3", 0.2844], ["O", "2d", "1/3", "2/3", 0.1036], ["O", "6g", 0.0815, 0.3582, 0.3489]], "relaxed_in": "r²SCAN", "starting_structure": "a calculated one from the Alexandria database"}, "values": {"sites": {"Cs": {"Vzz_1e21_V_per_m2": 6.09, "asymmetry": 0.0, "isotope": "133Cs", "quadrupole_coupling_size_MHz": 0.505, "highest_NQR_line_MHz": 0.108}, "Ho": {"Vzz_1e21_V_per_m2": null}, "Se": {"Vzz_1e21_V_per_m2": -6.31, "asymmetry": 0.0}, "O1": {"Vzz_1e21_V_per_m2": 18.1, "asymmetry": 0.0, "Vzz_axis": "along c (towards a neighbouring Se)", "isotope": "17O", "quadrupole_coupling_size_MHz": 11.2, "highest_NQR_line_MHz": 3.37}, "O2": {"Vzz_1e21_V_per_m2": 16.7, "asymmetry": 0.01, "Vzz_axis": "towards a neighbouring Se", "isotope": "17O", "quadrupole_coupling_size_MHz": 10.3, "highest_NQR_line_MHz": 3.1}}}, "ground_state": {"method": "r²SCAN", "program": "our DFT code", "energy_above_hull_meV_per_atom": 0, "magnetic_order_without_4f_moments": "none"}, "notes_on_the_results": {"notes": ["In 10²¹ V/m², Vzz comes out as −4.62 (asymmetry 0.00) at Ho. That isn't given as a value, since the 4f electrons are frozen as a round shell, which leaves out their own gradient.", "By Löwdin's projections, O1's p orbital along the axis of Vzz holds 1.34 electrons, and the two across it 1.78 each on average; O2's p orbital along the axis of Vzz holds 1.39 electrons, and the two across it 1.80 each on average. These counts move charge from anions to cations, so they compare only between sites with like neighbours, and to about 0.03 electron. In our tests such counts followed large changes of a gradient, but not always those of about 10%."]}, "run_times": {"this_property": ["Our DFT code, r²SCAN single point with electric field gradients (12 atoms, 192 k-points): 19 s on 4 vCPUs (Intel Xeon).", "Our DFT code, r²SCAN single point (12 atoms, 192 k-points): 31 s on 4 vCPUs (Intel Xeon).", "Together these used 3.3 vCPU-minutes."]}}